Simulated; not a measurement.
{"series": "Al between the atoms in cubic BN, at each charge, as a scatterer of heat", "what_changes": "the charge", "about": "These values are gathered from the members' own records, and the series may have further members that aren't given here. A pair of members is compared in the methods that have both. The methods disagree on it if two put it in opposite orders, each by more than any stated margin, and it's otherwise too close to tell if one is within that margin. Signs are counted likewise. A percentage is null where the mean size is within the margin. Agreement between methods doesn't show that they're right.", "quantities": [{"quantity": "the thermal resistivity that 1e20 defects per cm³ add at 300 K, in m K/kW", "methods_and_checks": ["Each value is from VASP's force constants in that method, our T-matrix for one defect, and phono3py's Boltzmann equation, with our own sum over the three lowest branches. HSE06 and PBEsol take part of their force constants from r²SCAN, so the three aren't independent. Scattering by free carriers is left out, and for dopants that give them the measured added resistivity is typically four times r²SCAN's. For other impurities r²SCAN's is typically off by a factor of 1.6, either way. Both missed our pass mark of 1.5. Defects nearly always lower the conductivity, so the tally of signs says little here."], "members": [{"member": "a charge of +3", "r²SCAN": 2.49, "HSE06": 2.26, "PBEsol": 2.36}, {"member": "a charge of +1", "r²SCAN": 3.7, "HSE06": 3.44, "PBEsol": 3.67}], "agreement": {"all methods": {"on_each_member's_sign": {"agree": 2, "disagree": 0}, "on_each_pair's_order": {"agree": 1, "disagree": 0}}, "HSE06 against r²SCAN": {"on_each_member's_sign": {"agree": 2, "disagree": 0}, "on_each_pair's_order": {"agree": 1, "disagree": 0}, "mean_difference": -0.245, "mean_absolute_difference_as_percent_of_the_mean_size": 7.9, "mean_absolute_difference_in_changes_between_members_as_percent_of_their_mean_size": 2.5}, "PBEsol against r²SCAN": {"on_each_member's_sign": {"agree": 2, "disagree": 0}, "on_each_pair's_order": {"agree": 1, "disagree": 0}, "mean_difference": -0.08, "mean_absolute_difference_as_percent_of_the_mean_size": 2.6, "mean_absolute_difference_in_changes_between_members_as_percent_of_their_mean_size": 8.3}}}, {"quantity": "the fall in the conductivity, as a mean over directions, at 300 K with 1e20 defects per cm³, in per cent", "methods_and_checks": ["Each value is from VASP's force constants in that method, our T-matrix for one defect, and phono3py's Boltzmann equation, with our own sum over the three lowest branches. HSE06 and PBEsol take part of their force constants from r²SCAN, so the three aren't independent. Scattering by free carriers is left out, and for dopants that give them the measured added resistivity is typically four times r²SCAN's. For other impurities r²SCAN's is typically off by a factor of 1.6, either way. Both missed our pass mark of 1.5. Defects nearly always lower the conductivity, so the tally of signs says little here."], "members": [{"member": "a charge of +3", "r²SCAN": 66.3, "HSE06": 66.5, "PBEsol": 66.6}, {"member": "a charge of +1", "r²SCAN": 74.5, "HSE06": 75.1, "PBEsol": 75.6}], "agreement": {"margin": 1.0, "all methods": {"on_each_member's_sign": {"agree": 2, "disagree": 0}, "on_each_pair's_order": {"agree": 1, "disagree": 0}}, "HSE06 against r²SCAN": {"on_each_member's_sign": {"agree": 2, "disagree": 0}, "on_each_pair's_order": {"agree": 1, "disagree": 0}, "mean_difference": 0.4, "mean_absolute_difference_as_percent_of_the_mean_size": 0.6, "mean_absolute_difference_in_changes_between_members_as_percent_of_their_mean_size": 4.9}, "PBEsol against r²SCAN": {"on_each_member's_sign": {"agree": 2, "disagree": 0}, "on_each_pair's_order": {"agree": 1, "disagree": 0}, "mean_difference": 0.7, "mean_absolute_difference_as_percent_of_the_mean_size": 1.0, "mean_absolute_difference_in_changes_between_members_as_percent_of_their_mean_size": 9.8}}}]}